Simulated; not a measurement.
{"formula": "KF·2H2O", "space_group": "Pmc2_1", "property": "surface energy and band edges", "of": {"face": "(0 1 0)", "termination": "K, with O at 0.50 Å beneath it as cut"}, "method": {"name": "r²SCAN+rVV10 on a slab", "program": "dft"}, "notes": ["The cut breaks 17.1 K–O (2.74 to 2.77 Å) bonds per nm², for the two new faces together.", "The slab is bare and stoichiometric. A learned potential (PET-OMat) chose its cut and starting positions, from which r²SCAN+rVV10 relaxed it.", "The remaining notes are on the crystal's structure and ground state.", "The gap in r²SCAN+rVV10 is typically 20 to 30% too narrow, by our tests."], "caution": "Some of these results are doubtful; see the notes after them.", "structure": {"cell": {"a": 4.054, "b": 5.099, "c": 8.654}, "sites": [["K", "2a", 0, 0.1093, 0], ["O", "2a", 0, 0.3009, 0.2903], ["O", "2b", 0.5, 0.2068, 0.6048], ["H", "2b", 0.5, 0.2739, 0.7106], ["H", "2b", 0.5, 0.3621, 0.5386], ["H", "4c", 0.1906, 0.4054, 0.3228], ["F", "2b", 0.5, 0.4028, 0.893]], "relaxed_in": "r²SCAN+rVV10", "starting_structure": "a calculated one from the Materials Project", "slab": {"atoms": 48, "thickness_A": 15.3, "surface_cell": {"a": 4.05, "b": 8.65, "gamma": 90.0}}}, "values": {"surface_energy_J_per_m2": null, "ionisation_energy_eV": null, "electron_affinity_eV": null}, "ground_state": {"method": "r²SCAN+rVV10", "program": "dft", "energy_above_hull_meV_per_atom": 0, "magnetic_order": "none"}, "notes_on_the_results": {"notes": ["More than 3.5 Å below the face, neighbouring atoms move 0.6 Å against each other as the slab relaxes, so it may no longer be a piece of this crystal. So its figures are unreliable, and none is given as a value."], "on_the_method": {"known_error": "None applies, since it gives no value."}}, "run_times": {"this_property": ["The learned potential PET-OMat, first guess at the structure, which DFT may not use (16 atoms): 10 s on 4 vCPUs (AMD EPYC).", "The learned potential PET-OMat, screening and relaxations of candidate slabs, 3 runs (at most 128 atoms): from 3.2 min (1 face) to 9.7 min (12 faces) on 16 vCPUs, summing to 18 min.", "r²SCAN+rVV10 relaxation in a fixed cell, 7 runs (cell with vacuum): from 20 s (48 atoms, 8 k-points, 7 steps) to 76 s (48 atoms, 8 k-points, 13 steps) on 16 vCPUs, summing to 4.4 min.", "r²SCAN+rVV10 single point, 10 runs (cell with vacuum): from 10 s (48 atoms, 15 k-points) to 45 s (80 atoms, 12 k-points) on 16 vCPUs, summing to 3.6 min.", "r²SCAN+rVV10 single point, 4 runs: from 8 s (16 atoms, 75 k-points) to 37 s (48 atoms, 6 k-points, cell with vacuum) on 4 vCPUs (Intel Xeon), summing to 64 s.", "r²SCAN+rVV10 single point with band energies, 3 runs (cell with vacuum): from 46 s (64 atoms, 15 k-points, bands at 26 k-points) to 73 s (80 atoms, 12 k-points, bands at 29 k-points) on 16 vCPUs (AMD EPYC), summing to 2.8 min.", "r²SCAN+rVV10 single point with band energies, 2 runs (16 atoms, bands at 1 k-point): 13 s (40 k-points) and 14 s (32 k-points) on 4 vCPUs (Intel Xeon).", "HSE06 single point (16 atoms, 32 k-points): 9 s on 16 vCPUs (AMD EPYC).", "HSE06 single point, 3 runs (cell with vacuum): from 33 s to 42 s (both of those: 48 atoms, 6 k-points) on 16 vCPUs (AMD EPYC), summing to 1.9 min.", "Together these used 8.2 vCPU-hours.", "These runs were for 4 cuts of its faces together."]}}